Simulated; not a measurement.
{"formula": "Sr2Gd2Ge2O", "space_group": "I4/mmm", "property": "Mössbauer parameters", "of": {"nucleus": "155Gd"}, "method": {"name": "r²SCAN", "program": "dft", "known_error": "In our tests its isomer shifts missed 17 measured ones by 0.02 mm/s on average, of a range of 0.7."}, "notes": ["The parameters are for atoms at rest. Velocities are for the γ ray of 86.5 keV. The coupling is eQVzz, for the ground level's tabulated quadrupole moment Q of +1270 mb (Stone, IAEA, INDC(NDS)-0833, 2021).", "The isomer shift is against a source in SmPd₃, from the density at the nucleus by a straight line that is fitted to the measured shifts of 17 sites. Thirteen of those sites are in closely related silicides, and none is in an oxide. In our tests on three metals, Vzz was 0.4 to 1.6 times the measured one.", "Spin–orbit coupling is left out, which can move the gradients at and beside Gd. In our tests it moved some heavy elements' by next to nothing, and Bi's in Bi₂Se₃ by over half.", "The gradients are those of the magnetic state, whose order, uneven filling of the orbitals or slight distortion can give a site a gradient or an asymmetry that the structure's symmetry forbids.", "The remaining notes are on the crystal's structure and ground state.", "r²SCAN can choose the wrong magnetic order in a metal."], "caution": "The crystal's structure or ground state is in some doubt; see the notes after the results.", "structure": {"cell": {"a": 4.7, "c": 16.521}, "sites": [["Sr", "4e", 0, 0, 0.1764], ["Gd", "4c", 0, 0.5, 0], ["Ge", "4e", 0, 0, 0.376], ["O", "2a", 0, 0, 0]], "relaxed_in": "r²SCAN", "starting_structure": "a guess, made by putting other elements into another crystal's structure, and relaxing or resizing it with learned potentials"}, "values": {"sites": {"Gd": {"isomer_shift_mm_per_s": 0.38, "quadrupole_coupling_mm_per_s": -5.3, "Vzz_1e21_V_per_m2": -12.0, "asymmetry": 0.28, "Vzz_axis": "at right angles to c (towards a neighbouring O)"}}}, "ground_state": {"method": "r²SCAN", "program": "dft", "energy_above_hull_meV_per_atom": 0, "magnetic_order": "ferromagnetic", "kind_of_order_is_decided_in_this_method": false}, "notes_on_the_results": {"notes": ["No hyperfine field is given, since in our tests at Eu and Gd its contact part was 3 to 8 times the whole measured field.", "The remaining notes are on the crystal's structure and ground state.", "The magnetic order is undecided, since the lowest states are too close to rank with confidence."]}, "run_times": {"this_property": ["r²SCAN single point with electric field gradients, 2 runs (7 atoms, spin-polarised): 54 s (1,125 k-points) and 59 s (2,352 k-points) on 16 vCPUs (Intel Xeon)."]}}